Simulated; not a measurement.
{"formula": "AcZnI", "space_group": "P-3m1", "property": "band gap", "method": {"name": "HSE06, without phonons or spin–orbit coupling", "program": "dft", "known_error": "We have no test on such magnets, and in our tests on 44 magnetic insulators of 3d metals HSE06 missed the measured gap by 0.7 eV on average."}, "notes": ["Whether the gap is direct is judged in the zone of the magnetic cell, which is twice as large as the crystal's primitive cell and folds its bands.", "Spin–orbit coupling, which is left out, may narrow or close this gap.", "In our tests on 207 iodides, it took 0.2 eV off the gap in the median, and up to 0.5.", "HSE06 with spin–orbit coupling isn't set up here for magnets.", "The remaining notes are on the crystal's structure and ground state.", "Without a U, r²SCAN+rVV10 can turn an insulating oxide or halide with moments into a metal."], "caution": "The crystal's structure or ground state is in some doubt; see the notes after the results.", "structure": {"cell": {"a": 4.527, "c": 11.835}, "sites": [["Zn", "2d", "1/3", "2/3", 0.0034], ["Ac", "2c", 0, 0, 0.172], ["I", "2d", "1/3", "2/3", 0.6405]], "relaxed_in": "r²SCAN+rVV10", "starting_structure": "a calculated one from the Alexandria database"}, "values": {"band_gap_eV": 0.11, "gap_type": "indirect", "least_direct_gap_eV": 0.36, "band_gap_with_spin_orbit_eV": null}, "ground_state": {"method": "r²SCAN+rVV10", "program": "dft", "energy_above_hull_meV_per_atom": 2, "band_gap_eV": 0.0, "band_gap_with_spin_orbit_eV": 0.0, "magnetic_order": "antiferromagnetic"}, "notes_on_the_results": {"notes": ["The remaining notes are on the crystal's structure and ground state.", "The crystal's relaxation began in space group C2/m with 6 atoms in the primitive cell, and ended within 0.03 Å of the higher symmetry of space group P-3m1.", "Only some starts reach its moments, and DFT often gives such a metal moments that the real one lacks, so this one's may not be real.", "Spin–orbit coupling takes the ground state's density of states at the Fermi level from 0.12 to 0.18 per eV per atom."]}, "run_times": {"this_property": ["HSE06 single point with band energies, 2 runs (12 atoms, 15 k-points, spin-polarised): 66 s (bands at 4 k-points) and 75 s (bands at 7 k-points) on 32 vCPUs (Intel Xeon)."]}}